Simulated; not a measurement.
{"formula": "CoCO3", "space_group": "R-3c", "property": "dielectric response", "method": {"name": "r²SCAN+U (U = 2.3 eV on Co) finite displacements for the vibrations and the Born charges, by forces and Berry phases, and HSE06 perturbation theory for the electronic permittivity, at 0 K, in its magnetic order", "program": "dft", "known_error": "In our tests of this method on magnetic insulators in which HSE06 gave a value, most of them with a U, the electronic permittivity was typically 5% from the measured one (12 crystals, whose mean errors reached 10%), and the static one typically 7% (15, many measured at room temperature, whose mean errors reached 21%)."}, "notes": ["Perturbation theory here doesn't take r²SCAN with spin, so the electronic permittivity is HSE06's, on the same structure.", "The indices and the reflectance, at normal incidence, hold well below the gap and above the vibrations, and the polarisability is by Clausius and Mossotti's relation. A single permittivity is a mean over directions, and the single index and the reflectance follow from the mean electronic permittivity. The principal indices are listed lowest first, and the birefringence is their spread.", "Tensors have x along a and y in the plane of a and b, and a Born tensor is that of the atom at its site's listed position, with a row for each direction of the field.", "The listed frequencies are harmonic, at Γ and transverse, with each degenerate set given once. Stability away from Γ wasn't calculated.", "The remaining notes are on the crystal's structure and ground state.", "In our tests on oxides, the gap in r²SCAN with a U missed measured ones by 0.5 eV on average, and was about as often too wide as too narrow.", "r²SCAN+U can choose the wrong magnetic order, or give one to a crystal that really has none."], "values": {"static_permittivity": 7.39, "electronic_permittivity": 3.28, "ionic_permittivity": 4.11, "refractive_index": 1.81, "principal_refractive_indices": [1.657, 1.882, 1.882], "birefringence": 0.225, "reflectance_below_the_gap": 0.083, "electronic_polarisability_Å3_per_formula_unit": 4.83, "static_permittivity_tensor": [[7.35, 0, 0], [0, 7.35, 0], [0, 0, 7.46]], "electronic_permittivity_tensor": [[3.54, 0, 0], [0, 3.54, 0], [0, 0, 2.75]], "born_charges_e": [{"site": "Co", "mean": 2.39, "tensor": [[2.4, 0.23, 0], [-0.23, 2.4, 0], [0, 0, 2.36]]}, {"site": "C", "mean": 2.42, "tensor": [[3.43, 0, 0], [0, 3.43, 0], [0, 0, 0.4]]}, {"site": "O", "mean": -1.6, "tensor": [[-2.66, 0, 0], [0, -1.23, -0.31], [0, -0.23, -0.92]]}], "infrared_active_frequencies_cm-1": [177, 205, 226, 327, 372, 743, 852, 1405], "permittivity_that_each_adds": [1.36, 0.17, 0.46, 1.3, 0.16, 0.02, 0.04, 0.58], "other_optical_frequencies_cm-1": [216, 234, 306, 318, 411, 726, 857, 1094, 1098, 1411], "highest_polar_longitudinal_frequency_cm-1": 1574}, "measured": ["The measured refractive index is 1.6, for visible light polarised along c (quoted by Fleischer et al., U.S. Geological Survey Bulletin 1627, 1984).", "The measured refractive index is 1.854, for light polarised in the basal plane, on a powder (Swanson et al., NBS Circular 539, 1960).", "An index that is measured with visible or near-infrared light lies above its long-wavelength limit, and the more so the nearer the light is to the gap.", "Measured: refractive index 1.855 (calcite type, at 589 nm, in the basal plane).", "Measured: refractive index 1.855 (at 589 nm, in the basal plane, 298 K).", "Measured: size of the birefringence 0.254 (sphaerocobaltite)."], "structure": {"cell": {"a": 4.673, "c": 14.862}, "sites": [["Co", "6b", 0, 0, 0], ["C", "6a", 0, 0, 0.25], ["O", "18e", 0.275, 0, 0.25]], "relaxed_in": "r²SCAN+U (U = 2.3 eV on Co)", "starting_structure": "a measured one from the Crystallography Open Database"}, "ground_state": {"method": "r²SCAN+U", "program": "dft", "energy_above_hull_meV_per_atom": 0, "magnetic_order": "antiferromagnetic"}, "notes_on_the_results": {"notes": ["Of the 4.11 that the ions add to the mean permittivity, 1.36 comes from the vibration at 177 cm⁻¹ (kinetic energy 52% O and 41% Co), 1.30 from that at 327 cm⁻¹ (57% O and 36% Co) and 0.58 from that at 1405 cm⁻¹ (74% C and 26% O). The polar vibrations' mean frequency, weighted by what each adds and taken over inverse squares, is 242 cm⁻¹.", "The lowest optical vibration's kinetic energy is 52% O and 41% Co, and the highest one's 76% C and 24% O.", "The structure's symmetry forbids piezoelectricity.", "For comparison, the crystal was relaxed again and calculated wholly in PBEsol, with a U of 3.32 eV on Co. Its volume there is 1.4% smaller. That gives a mean electronic permittivity of 3.87 and a static one of 8.12, with the lowest vibration at 177 cm⁻¹. That relaxation, and any run in PBEsol with phonons or Berry phases, count in this record's times, but not in its values."]}, "run_times": {"this_property": ["r²SCAN+U finite-difference Γ-point phonons with their ground state (10 atoms, 100 k-points, spin-polarised): 4.2 min on 16 vCPUs (AMD EPYC).", "r²SCAN+U single point with Berry-phase polarisation, 6 runs (10 atoms, 5×5×5 k-mesh, spin-polarised): 22 to 87 s each on 4 vCPUs (AMD EPYC), summing to 7.0 min.", "HSE06 single point (10 atoms, 25 k-points, spin-polarised): 28 s on 16 vCPUs (AMD EPYC).", "HSE06 DFPT permittivity and Born charges with their ground state (10 atoms, 25 k-points, 72-point k-mesh for the field's response in a reduced basis, 256-point k-mesh for the sum of the electric susceptibility, 3×3×3 k-mesh for the exact exchange in that response, spin-polarised): 15 min on 32 vCPUs (AMD EPYC).", "PBEsol+U single point, 5 runs (10 atoms, spin-polarised): from 6 s (100 k-points) to 15 s (448 k-points) on 4 vCPUs (AMD EPYC), summing to 41 s.", "PBEsol+U search for the lowest filling of the orbitals, 2 runs (10 atoms, 25 k-points, spin-polarised, light settings): 3 to 7 s each on 4 vCPUs (AMD EPYC).", "PBEsol+U relaxation (10 atoms, 100 k-points, spin-polarised, 6 steps): 8 s on 4 vCPUs (AMD EPYC).", "PBEsol+U single point with band energies (10 atoms, 448 k-points, bands at 139 k-points, spin-polarised): 13 s on 16 vCPUs (AMD EPYC).", "PBEsol+U single point with band energies (10 atoms, 448 k-points, bands at 51 k-points, spin-polarised): 14 s on 4 vCPUs (AMD EPYC).", "PBEsol+U DFPT Γ-point phonons, permittivity and Born charges with their ground state (10 atoms, 196 k-points, 256-point k-mesh for the field's response in a reduced basis, 840-point k-mesh for the sum of the electric susceptibility, spin-polarised): 3.0 min on 16 vCPUs (AMD EPYC).", "Together these used 11 vCPU-hours."]}}